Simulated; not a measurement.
{"formula": "Cs2K2OsO4", "space_group": "C2/m", "property": "effective masses", "method": {"name": "r²SCAN without spin–orbit coupling or phonons, as the bare bands' conductivity masses, averaged over each edge's carriers at 300 K", "program": "The DFT code and BoltzTraP2 26.3.1"}, "notes": ["A carrier's mass is the harmonic mean over directions.", "The distance to the next band is the least at one k-point, among the states within 0.1 eV of the edge.", "Spin–orbit coupling on its heavy atoms can change the masses markedly.", "The moments are held in their order, which a real crystal may have lost at 300 K. Another order, even of nearly the same energy, can halve or double a heavy mass.", "Values are capped at 50 mₑ. A heavier mass is only rough, and the interpolation's noise can make it far too light.", "The remaining notes are on the crystal's structure and ground state.", "The magnetic orders were compared without spin–orbit coupling, which is strong on Os, and can change which is lowest.", "r²SCAN can choose the wrong magnetic order, or give one to a crystal that really has none."], "caution": "Some of these results are doubtful; see the notes after them.", "values": {"electron_mass_mₑ": 3.7, "electron_masses_by_direction_mₑ": {"along b": 2.1, "at 18° from the normal to the ab plane": 3.3, "at 18° from a": 25}, "electron_density_of_states_mass_mₑ": 3.6, "effective_density_of_conduction_states_at_300_K_per_cm3": 1.7e+20, "distance_to_the_next_conduction_band_of_its_spin_eV": 0.53, "hole_mass_mₑ": 12, "hole_masses_by_direction_mₑ": {"along b": 6.1, "at 24° from [101]": 11, "at 5° from [10−1]": "over 50"}, "hole_density_of_states_mass_mₑ": 9.5, "effective_density_of_valence_states_at_300_K_per_cm3": 7.3e+20, "distance_to_the_next_valence_band_of_its_spin_eV": 0.0}, "structure": {"cell": {"a": 9.341, "b": 6.444, "c": 6.76, "beta": 102.6}, "sites": [["Cs", "4i", 0.195, 0, 0.587], ["K", "4i", 0.3689, 0, 0.1086], ["Os", "2a", 0, 0, 0], ["O", "8j", 0.0909, 0.208, 0.1833]], "relaxed_in": "r²SCAN", "starting_structure": "a calculated one, made by putting other elements into a structure from the Materials Project or the Crystallography Open Database and relaxing it with the learned potential PET-OMat"}, "ground_state": {"method": "r²SCAN", "program": "dft", "energy_above_hull_meV_per_atom": 26, "magnetic_order": "antiferromagnetic"}, "notes_on_the_results": {"notes": ["Holes: 6.11 mₑ along b, 11.3 at 24° from [101] and 1600 at 5° from [10−1], with a harmonic mean of 11.9. Their density-of-states mass, with all bands and valleys, is 9.48 mₑ. At the edge's own wavevector, the next band of its spin lies 0.13 eV lower. Among the states within 0.1 eV of the edge, that vertical distance falls to zero.", "The gap of these bands, 0.82 eV, is well under HSE06's, 2.01, so their edges may be other states than the real ones, or have other shapes.", "The magnetic cell is twice as large as the crystal's primitive cell. That folds the bands, so the next band can be the same one, brought from another wavevector.", "The remaining notes are on the crystal's structure and ground state.", "Without a U, the gap in r²SCAN of a compound with moments on an open d shell can be several times too narrow."], "on_the_method": {"known_error": "We have no test on magnets or on bands as narrow as its electrons' and holes', whose masses depend strongly on the functional, and whose real carriers often hop as small polarons."}}, "run_times": {"this_property": ["r²SCAN single point with band energies, 4 runs (18 atoms, 120 k-points, spin-polarised): from 23 s (bands at 43 k-points) to 53 s (bands at 320 k-points) on 16 vCPUs (Intel Xeon), summing to 2.6 min.", "BoltzTraP2, band interpolation and Boltzmann transport (18 atoms, 6 bands, 172 irreducible k-points): 6 s on 4 vCPUs (Intel Xeon).", "Together these used 41 vCPU-minutes."]}}